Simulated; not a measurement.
{"material": "amorphous Si₆₄Al₂₈Ti₈ oxynitride with 12% N", "family": "silicate, aluminate and oxynitride glasses", "design": {"Al": 28, "Mg": 0, "Sr": 0, "La": 0, "Y": 0, "Sc": 0, "Ta": 0, "Ti": 8, "nitrogen": 12}, "nominal_atomic_percent": {"Si": 23.23, "Al": 10.16, "Ti": 2.9, "O": 56.05, "N": 7.64}, "method": "A learned potential (a NEP fitted to r²SCAN) cooled 16 melts of about 401 atoms from 3844 K at 7 K/ps in LAMMPS. Anions were kept from pairing in the melts, and any percentage of N in the name is of the anions. The densities and neighbours are the potential's, at 300 K, over the 16 that stayed amorphous. The mean coordination counts the anions around a cation, which lie within 2.4 Å of Al, 2.1 Å of Si and 2.55 Å of Ti, or 0.1 Å more for nitrogen. The neighbours are counted in the same way. The rest are means over small cells, which the potential quenched faster. r²SCAN in the DFT code relaxed the atoms without spin, in a cell whose volume the potential had set, and HSE06 was run on the result. A gap lies between a cell's highest filled and lowest empty levels at Γ, so tail and defect states count. The formation energy is from the elements' crystals and O₂ and N₂ molecules, with no correction. The quench is many orders of magnitude faster than any real melt's, and the glass has no hydrogen or pores, so a deposited film may be denser or lighter. This composition may crystallise, unmix or lose nitrogen when it is really melted.", "check_against_measurements": {"summary": "This method's density was compared with 56 measurements on bulk silicate, aluminate and oxynitride glasses, of which 23 were new after the potential's last refit. It was 4% low on average and 11% low at worst, in the only glass with Ta, and a change between two glasses was off by 3.7% (root mean square). Only one glass had Ti, and every one with nitrogen also had Mg, Sr, Sc, Y or La. The number density is the same quantity over the known mean mass, so it has the same errors. No deposited film was compared, and nor was any gap, formation energy or coordination number.", "properties": {"density": {"bar": "met", "least_change_taken_as_resolved": "8%"}, "number density": {"bar": "met", "least_change_taken_as_resolved": "8%"}}}, "density_g_per_cm3": {"mean": 2.543, "standard_error": 0.008}, "atoms_per_nm3": {"mean": 74.001, "standard_error": 0.237}, "mean_coordination": {"mean": 4.116, "standard_error": 0.006}, "formation_energy_ev_per_atom": {"mean": -2.711, "standard_error": 0.004}, "r2scan_gap_ev": {"mean": 2.381, "standard_error": 0.2}, "hse06_gap_ev": {"mean": 3.583, "standard_error": 0.205}, "each_glass_density_g_per_cm3": [2.579, 2.532, 2.56, 2.502, 2.596, 2.498, 2.568, 2.572, 2.522, 2.531, 2.532, 2.52, 2.565, 2.58, 2.499, 2.536], "neighbours": {"Al": {"O": {"number": 3.679, "distance_angstrom": 1.809}, "N": {"number": 0.502, "distance_angstrom": 1.865}}, "Si": {"O": {"number": 3.332, "distance_angstrom": 1.634}, "N": {"number": 0.672, "distance_angstrom": 1.723}}, "Ti": {"O": {"number": 3.86, "distance_angstrom": 1.951}, "N": {"number": 0.925, "distance_angstrom": 1.98}}}, "small_cells": {"asked": 6, "relaxed": 6, "with_hse06": 6, "whose_relaxation_ended_early": 0, "with_crystalline_order": 0}, "run_times": ["a learned potential's quench at 7 K/ps in LAMMPS, 4 melts to a run, 4 runs (397 to 402 atoms): 3,703 to 4,072 s each on 4 vCPUs (AMD EPYC).", "a learned potential's quench of 6 small cells in LAMMPS (80 atoms): 193 s on 4 vCPUs (AMD EPYC).", "r²SCAN relaxation, 6 runs (77 to 80 atoms): 20 to 100 s each on 16 vCPUs (AMD EPYC, Intel Xeon).", "r²SCAN single point, 6 runs (77 to 80 atoms): 5 to 13 s each on 16 vCPUs (AMD EPYC, Intel Xeon).", "HSE06 single point, 6 runs (77 to 80 atoms): 12 to 29 s each on 16 vCPUs (AMD EPYC, Intel Xeon)."]}